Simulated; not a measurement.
{"formula": "BaB2C2", "space_group": "I4/mcm", "property": "electronic permittivity and Born charges", "method": {"name": "HSE06 perturbation theory, with the ions held, on the structure from r²SCAN", "program": "dft", "known_error": "In our tests of HSE06 on 19 crystals without moments, the electronic permittivity was typically 2% from the measured one, and at worst 35% too low."}, "notes": ["The indices and the reflectance, at normal incidence, hold well below the gap and above the vibrations, and the polarisability is by Clausius and Mossotti's relation. A single permittivity is a mean over directions, and the single index and the reflectance follow from the mean electronic permittivity. The principal indices are listed lowest first, and the birefringence is their spread.", "Tensors have x along a and y in the plane of a and b, and a Born tensor is that of the atom at its site's listed position, with a row for each direction of the field.", "The structure's stability wasn't tested in HSE06."], "caution": "Some of these results are doubtful; see the notes after them.", "values": {"electronic_permittivity": 11.1, "refractive_index": 3.32, "principal_refractive_indices": [2.612, 3.629, 3.629], "birefringence": 1.017, "reflectance_below_the_gap": 0.289, "electronic_polarisability_Å3_per_formula_unit": 12.2, "electronic_permittivity_tensor": [[13.2, 0, 0], [0, 13.2, 0], [0, 0, 6.82]], "born_charges_e": [{"site": "Ba", "mean": 2.53, "tensor": [[1.84, 0, 0], [0, 1.84, 0], [0, 0, 3.89]]}, {"site": "B", "mean": 2.34, "tensor": [[3.6, 1.48, 0], [1.48, 3.6, 0], [0, 0, -0.19]]}, {"site": "C", "mean": -3.6, "tensor": [[-4.52, -1.42, 0], [-1.42, -4.52, 0], [0, 0, -1.75]]}]}, "structure": {"cell": {"a": 5.424, "c": 9.043}, "sites": [["Ba", "4a", 0, 0, 0.25], ["B", "8h", 0.1403, 0.6403, 0], ["C", "8h", 0.3425, 0.8425, 0]], "relaxed_in": "r²SCAN", "starting_structure": "a calculated one from the Open Quantum Materials Database"}, "ground_state": {"method": "r²SCAN", "program": "dft", "energy_above_hull_meV_per_atom": 29, "magnetic_order": "none"}, "notes_on_the_results": {"notes": ["Those differ slightly, which adds to the error of any difference between the runs, and can by itself fail a check.", "The field's first k-mesh was too coarse, so HSE06's response is from a finer one.", "Where the gap without exact exchange is narrow or closed, as it is here, HSE06's electronic permittivity can be far off.", "The remaining notes are on the crystal's structure and ground state.", "In r²SCAN, a gap as narrow as this crystal's is often half the real one, or less."]}, "run_times": {"this_property": ["HSE06 single point (10 atoms, 75 k-points): 19 s on 16 vCPUs (Intel Xeon).", "HSE06 DFPT permittivity and Born charges with their ground state (10 atoms, 75 k-points): 4.8 min on 16 vCPUs (Intel Xeon).", "HSE06 DFPT permittivity and Born charges with their ground state (10 atoms, 245 k-points, further k-points of its own for the field's response): 68 s on 32 vCPUs (Intel Xeon).", "Together these used 2.0 vCPU-hours."]}}